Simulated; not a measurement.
{"formula": "YPt2Ga", "space_group": "P6_3/mmc", "property": "Bader charges", "method": {"name": "r²SCAN, with Bader's analysis of the density", "program": "our DFT code", "known_error": "In our tests on over 100 crystals, our DFT code's and VASP's mean charges of an element differed by 0.01 e in the median, and by about 0.3 e at most, in perchlorates, where our DFT code's match a calculation with all the electrons."}, "notes": ["A Bader charge is not an oxidation state: in a salt it's usually smaller, and in an alloy it also counts how the atoms share the space.", "Our own script averages the atoms' charges, and gives any maximum of the density on a bond between two like atoms of a non-metal or metalloid to those atoms.", "Electrons between the atoms, as in an electride, count as an atom's unless the density has a maximum there.", "The values leave out spin–orbit coupling."], "values": {"mean_charges_e": {"Y": 1.83, "Pt": -1.2, "Ga": 0.57}, "mean_basin_volumes_Å3": {"Y": 14.2, "Pt": 23.1, "Ga": 14.2}}, "structure": {"cell": {"a": 4.347, "c": 9.117}, "sites": [["Y", "2c", "1/3", "2/3", 0.25], ["Pt", "4f", "1/3", "2/3", 0.5827], ["Ga", "2a", 0, 0, 0]], "relaxed_in": "r²SCAN", "starting_structure": "a calculated one from the Alexandria database"}, "ground_state": {"method": "r²SCAN", "program": "our DFT code", "energy_above_hull_meV_per_atom": 19, "magnetic_order": "none"}, "run_times": {"this_property": ["Our DFT code, r²SCAN single point with Bader charges (8 atoms, 864 k-points): 22 s on 4 vCPUs (AMD EPYC)."]}}